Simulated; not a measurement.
{"formula": "CaLaGaGe", "space_group": "Amm2", "property": "optical response and colour of a metal", "method": {"name": "r²SCAN", "program": "dft", "known_error": "In our tests on 21 metals, its reflectance near 633 nm missed the measured one by 4 percentage points in the median, but by 19 to 28 in copper, TiN and AuAl₂, and in an earlier test by 38 in VN."}, "notes": ["The spectrum is that of independent particles, without local fields or spin–orbit coupling. The free electrons' damping isn't calculated, but taken as 0.1 eV. The transitions between bands are smeared by 0.1 eV, and their lifetimes, which would smooth peaks and dips, are left out.", "A reflectance is a flat surface's at normal incidence, and the colour is that of its mirror reflection in daylight. They and ε are means over polarisations. The film is free-standing and has that mean ε, and the sunlight is AM1.5G. The sphere is far smaller than the wavelength, and a value for a range is a mean over photon energy. The dip is the lowest clear local minimum from 390 to 750 nm, and its place is only rough.", "r²SCAN misplaces the f levels of La, so the transitions from or to them are unreliable.", "The lowest plasmon is taken as the first energy at which ε₁ rises through zero with an ε₂ under 2, or under 5 if that zero is sharp. The strongest peak of energy loss can lie far higher. Over 8 eV ε₁ often grazes zero, so the plasmon can be many eV wide, and another zero could have counted. Its energy hasn't been tested against measurement."], "values": {"unscreened_plasma_energy_of_free_electrons_eV": 2.31, "least_unscreened_plasma_energy_over_polarisations_eV": 2.09, "polarisation_of_plasmon_and_onset": "along b", "lowest_plasmon_eV": 13.1, "interband_onset_eV": null, "reflectance_percent": {"450 nm": 51, "550 nm": 45, "633 nm": 43, "650 nm": 44}, "permittivity_at_633_nm": {"ε1": 5.1, "ε2": 15}, "dip_in_reflectance": {"wavelength_nm": 600, "reflectance_percent": 41}, "interband_ε2": {"0.5 eV": 19, "0.75 eV": 18, "1 eV": 17, "1.25 eV": 18, "1.5 eV": 16, "2 eV": 14, "3 eV": 13, "5 eV": 7.8}, "colour_CIELAB": {"L*": 72, "a*": 0, "b*": -6, "C*": 6}, "sunlight_absorbed_by_an_opaque_piece_percent": 53, "daylight_through_a_10_nm_film_percent": 28, "width_of_hyperbolic_range_eV": 0.0, "absorption_of_a_small_sphere_in_water_um2_per_um3": {"400 to 700 nm": 14, "700 to 1350 nm": 5.2}, "mean_interband_ε2_from_800_to_2500_nm": 18}, "structure": {"cell": {"a": 4.146, "b": 4.573, "c": 11.18}, "sites": [["Ca", "2a", 0, 0, 0], ["La", "2b", 0.5, 0, 0.2748], ["Ga", "2b", 0.5, 0, 0.5625], ["Ge", "2a", 0, 0, 0.7078]], "relaxed_in": "r²SCAN", "starting_structure": "a calculated one from the Alexandria database"}, "ground_state": {"method": "r²SCAN", "program": "dft", "energy_above_hull_meV_per_atom": 52, "magnetic_order": "none"}, "notes_on_the_results": {"notes": ["The free electrons' plasma energy is 2.31 eV (2.4 along a, 2.4 along b and 2.1 along c). The plasmon is given for light polarised along b, where the crystal conducts best. That polarisation's ε₁ first rises through zero at 0.47 eV, but with an ε₂ of 22 that is too damped to count as a plasmon. The lowest zero that is sharp, or has little loss, is the plasmon at 13.10 eV.", "Up to 8 eV, the mean ε₂ of the transitions between bands has local peaks of 19 at 0.6 eV, 19 at 1.7 eV and 19 at 2.7 eV. For light polarised along b, the ε₂ of the transitions between bands is already over 1 at 0.3 eV, the lowest energy that is looked at, so no onset is given. A clear window, in which it stays under 1 just above the plasmon, is looked for only where the plasmon lies under 5 eV.", "At 633 nm, by axis, ε is 4.9 + 21i along a, 4.8 + 9.0i along b and 5.8 + 14i along c. Depending on the polarisation, it reflects 51% along a, 34% along b and 43% along c, a contrast of 17 points.", "The absorption of a small sphere of it in water has no strong, clear peak between 0.5 and 5 eV, but rises to 58 μm² per μm³ by 5 eV. The sphere's plasmon needs ε₁ near −3.5 and a small ε₂.", "From 2.77 eV to 3.82 eV, ε₁ is negative for one polarisation and positive for another, and that is the widest of several such stretches. But to count as hyperbolic it has to be larger in size than ε₂ in both, and no such range is 0.05 eV wide. Within that stretch it comes nearest at 3.04 eV, where ε is −3.0 + 12i along a, 2.0 + 12i along b and −4.1 + 14i along c."]}, "run_times": {"this_property": ["r²SCAN single point with independent-particle optics (4 atoms, 576 k-points, 288-point k-mesh for the optics, 72 bands, k·p interpolation between the k-points): 57 s on 4 vCPUs (AMD EPYC)."]}}